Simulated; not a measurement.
{"material": "amorphous As₂₅Te₄₉Se₂₆", "nominal_atomic_percent": {"As": 25.0, "Se": 26.0, "Te": 49.0}, "how_its_cells_were_made": "A learned potential (a NEP) cooled 6 melts of about 100 atoms (starting temperature 1200 K) at 0.7 K/ps, under 0.3 GPa, and another, PET-MAD, annealed them. VASP, in r²SCAN+rVV10 without spin, then relaxed each glass's atoms and volume at 0 K. The melts were cooled under a load, which was chosen to bring six trial glasses near their measured densities. So fast a quench leaves more disorder than a real glass has, and the composition may really crystallise or unmix.", "cell": "Number 4 of 6. One cell's values scatter about the glass's.", "atoms_in_the_cell": {"As": 26, "Se": 27, "Te": 51}, "structure": {"method": "A learned potential's quench, last relaxed in r²SCAN+rVV10 by our DFT code.", "cubic_cell_side_angstrom": 15.101, "positions_angstrom": {"As": [[2.26, 10.57, 6.12], [8.11, 13.03, 2.25], [12.44, 3.65, 14.68], [14.27, 7.45, 7.13], [2.43, 8.12, 8.5], [11.73, 3.69, 6.37], [11.07, 8.84, 10.75], [12.39, 3.48, 10.49], [13.38, 6.15, 12.25], [14.27, 3.71, 8.78], [4.36, 3.24, 0.27], [7.84, 6.85, 12.18], [13.25, 1.99, 7.34], [6.7, 1.08, 10.32], [6.12, 10.02, 3.15], [11.85, 4.31, 2.7], [11.78, 12.51, 11.74], [3.43, 8.24, 1.39], [10.08, 9.3, 12.99], [1.23, 10.35, 8.41], [8.4, 12.79, 10.19], [0.8, 13.4, 10.01], [12.99, 12.87, 7.17], [9.84, 11.75, 13.1], [1.12, 4.26, 13.73], [4.84, 12.69, 7.92]], "Se": [[12.22, 6.6, 7.97], [4.25, 11.85, 10.11], [11.97, 5.96, 14.22], [13.26, 8.51, 11.83], [10.65, 12.26, 9.61], [10.05, 3.15, 8.04], [4.44, 5.01, 7.83], [4.56, 10.53, 6.89], [14.09, 9.79, 7.87], [6.09, 6.73, 10.55], [0.49, 11.17, 1.57], [0.45, 6.55, 13.23], [13.79, 14.14, 9.05], [2.42, 8.11, 6.07], [7.8, 9.25, 12.26], [11.62, 14.86, 12.36], [4.54, 3.52, 11.94], [6.88, 13.58, 0.26], [8.09, 14.82, 8.88], [8.41, 2.51, 11.35], [8.05, 4.14, 1.88], [0.33, 14.82, 11.87], [3.94, 2.63, 2.51], [6.36, 12.37, 3.75], [0.59, 6.71, 8.95], [2.9, 5.22, 0.04], [13.39, 5.67, 3.97]], "Te": [[8.16, 0.53, 2.95], [2.77, 14.45, 0.34], [3.81, 14.0, 11.43], [9.63, 9.81, 3.17], [3.67, 14.59, 4.88], [8.47, 10.67, 6.05], [9.27, 2.28, 14.99], [3.57, 10.42, 2.81], [6.9, 9.81, 0.6], [11.0, 1.37, 9.74], [3.13, 9.15, 13.97], [7.73, 0.19, 5.69], [9.78, 5.98, 3.07], [14.82, 3.6, 0.8], [11.15, 2.26, 4.2], [14.71, 13.38, 5.13], [2.86, 1.57, 13.75], [0.45, 4.66, 5.21], [10.52, 12.6, 4.78], [9.39, 14.8, 13.85], [4.42, 6.06, 12.39], [7.0, 7.18, 5.52], [1.05, 7.33, 2.13], [1.14, 0.15, 2.51], [14.85, 12.69, 13.56], [2.65, 3.27, 7.12], [5.0, 6.18, 3.89], [10.23, 8.62, 7.16], [6.35, 6.03, 1.5], [12.08, 9.73, 0.87], [14.99, 1.99, 5.39], [4.94, 11.24, 14.41], [12.84, 13.27, 3.04], [8.21, 4.73, 5.77], [13.73, 0.54, 1.5], [2.42, 13.76, 7.21], [6.35, 14.54, 12.36], [6.93, 3.22, 13.34], [7.38, 10.89, 8.68], [0.03, 9.52, 3.47], [11.31, 8.18, 4.62], [0.48, 11.16, 11.32], [9.94, 6.49, 10.53], [6.71, 3.85, 8.03], [11.14, 12.22, 0.26], [5.28, 0.47, 1.72], [14.6, 9.88, 14.68], [1.35, 2.4, 9.47], [13.74, 2.64, 12.56], [11.13, 14.63, 6.58], [5.3, 1.43, 6.15]]}}, "density": {"method": "The volume that VASP's r²SCAN+rVV10 gave after the learned potential's quench.", "known_error": "It was about 4% under the measured density in 32 chalcogenide glasses and films.", "g_per_cm3": 5.11}, "thermal_conductivity": {"method": "Calculated by the harmonic theory of Allen and Feldman, in r²SCAN+rVV10 without spin, by our plane-wave PAW DFT code. That relaxed the cell's atoms again at its volume, to 0.003 eV/Å, and found its force constants by perturbation theory, at 300 eV and Γ. They were interpolated to 4×4×4 wavevectors. The long-ranged forces of the Born charges are left out in this cell, where the filled and empty levels at that k-point, which may be a defect's, lie within 0.5 eV, and the levels there are smeared by 0.05 eV. A mode's diffusivity sums its couplings to the others by the heat flux, and we gave that sum's delta function a Gaussian's standard deviation of 0.29 meV, which is four spacings of the lower half of the modes. The modes have Bose–Einstein statistics, and the structure is frozen at every temperature. Anharmonicity, the long free paths of sound waves, any electrons' heat and a film's interfaces are left out.", "known_error": "It usually reads low, and it failed its check on changes. For about 35 chalcogenide glasses and films at room temperature, it gave a median of about 0.75 of the measured value, and 0.6 to 1.15 for eight in ten. Most bulk selenides read about 0.7, as did Ge₂Sb₂Te₅, the best-measured film, while one laboratory's films and two Te-rich glasses mostly read high. It followed the changes among bulk Ge–Ga–Se glasses, but among like tellurides it did worse than assuming none. Other temperatures are unchecked, and many such glasses soften or crystallise below 600 K.", "at_300_k_w_per_m_k": 0.122, "along_x_y_and_z_at_300_k_w_per_m_k": [0.137, 0.114, 0.114], "by_temperature_w_per_m_k": {"100 K": 0.115, "150 K": 0.119, "200 K": 0.121, "250 K": 0.121, "300 K": 0.122, "400 K": 0.122, "500 K": 0.122, "600 K": 0.122}}, "run_times": ["r²SCAN+rVV10 relaxation, perturbation theory and Allen–Feldman sums in our DFT code (104 atoms): 3,246 s on 16 vCPUs (AMD EPYC)."]}